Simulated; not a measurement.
{"formula": "ZnB12O14(OH)10", "space_group": "P2_1/c", "property": "relaxed structure and ground state", "method": {"name": "PBE", "program": "dft", "in_general": "The crystal is relaxed with density functional theory in a plane-wave PAW code, using PBE, a GGA functional, with spin. DFT starts from a learned potential's guess (PET-MAD or PET-OMat) where that lies near the starting structure, and from the starting structure too where the guess goes far. A few collinear magnetic orders are tried wherever a moment survives, and the relaxation keeps the starting symmetry unless such an order lowers it. All this is at 0 K, for perfectly ordered crystals, without zero-point energy, spin–orbit coupling, a Hubbard U or long-range dispersion forces."}, "values": {"volume_Å3_per_atom": 9.32, "density_g_per_cm3": 2.23, "formation_energy_eV_per_atom": -1.938, "band_gap_eV": 5.83, "least_direct_gap_eV": 5.83, "magnetic_order": "none"}, "structure": {"cell": {"a": 11.722, "b": 8.69, "c": 8.79, "beta": 101.89}, "sites": [["Zn", "2a", 0, 0, 0], ["H", "4e", 0.1845, 0.1186, 0.353], ["H", "4e", 0.2132, 0.6352, 0.5053], ["H", "4e", 0.2551, 0.5932, 0.057], ["H", "4e", 0.3239, 0.2232, 0.697], ["H", "4e", 0.4124, 0.0924, 0.9232], ["B", "4e", 0.0247, 0.2528, 0.7566], ["B", "4e", 0.0832, 0.5124, 0.2053], ["B", "4e", 0.1476, 0.2039, 0.5606], ["B", "4e", 0.2815, 0.0433, 0.1383], ["B", "4e", 0.342, 0.5995, 0.8884], ["B", "4e", 0.4682, 0.5948, 0.7066], ["O", "4e", 0.0128, 0.085, 0.773], ["O", "4e", 0.055, 0.2099, 0.1069], ["O", "4e", 0.0769, 0.6683, 0.2186], ["O", "4e", 0.1314, 0.1998, 0.3867], ["O", "4e", 0.1587, 0.4523, 0.1195], ["O", "4e", 0.1879, 0.5315, 0.5261], ["O", "4e", 0.2657, 0.2168, 0.1174], ["O", "4e", 0.2724, 0.0096, 0.3002], ["O", "4e", 0.3158, 0.6555, 0.0229], ["O", "4e", 0.3955, 0.0031, 0.109], ["O", "4e", 0.4251, 0.1355, 0.8238], ["O", "4e", 0.4403, 0.847, 0.3411]], "relaxed_in": "PBE", "starting_structure": "a measured one from the Crystallography Open Database", "before_relaxation": {"space_group": "P2_1/c", "cell": {"a": 11.562, "b": 8.581, "c": 8.677, "beta": 102.61}, "sites": [["Zn", "2a", 0, 0, 0], ["H", "4e", 0.1726, 0.133, 0.361], ["H", "4e", 0.201, 0.619, 0.493], ["H", "4e", 0.2822, 0.594, 0.0649], ["H", "4e", 0.3103, 0.233, 0.683], ["H", "4e", 0.4172, 0.1012, 0.911], ["B", "4e", 0.0218, 0.2497, 0.7535], ["B", "4e", 0.0848, 0.5156, 0.2047], ["B", "4e", 0.147, 0.2046, 0.5599], ["B", "4e", 0.2821, 0.0395, 0.1416], ["B", "4e", 0.3512, 0.5973, 0.8976], ["B", "4e", 0.4724, 0.596, 0.7087], ["O", "4e", 0.0118, 0.0806, 0.7706], ["O", "4e", 0.0515, 0.2113, 0.1034], ["O", "4e", 0.0814, 0.6727, 0.2213], ["O", "4e", 0.1302, 0.2005, 0.3848], ["O", "4e", 0.1601, 0.4531, 0.1195], ["O", "4e", 0.1858, 0.5353, 0.5293], ["O", "4e", 0.2643, 0.2136, 0.1195], ["O", "4e", 0.2756, 0.0048, 0.3054], ["O", "4e", 0.3314, 0.6498, 0.037], ["O", "4e", 0.3965, 0.0004, 0.111], ["O", "4e", 0.4225, 0.1394, 0.8262], ["O", "4e", 0.4498, 0.8497, 0.3487]]}}, "measured": ["The calculation began from the structure of COD 1562654 (Yang et al., Journal of Solid State Chemistry, 2013, doi:10.1016/j.jssc.2013.02.017)."], "notes_on_the_results": {"notes": ["Relaxed ZnB₁₂O₁₄(OH)₁₀: space group P2_1/c, 94 atoms in the primitive cell, 9.32 Å³ per atom, 2.23 g/cm³", "Neighbours: Zn has 6 O (2 at 2.09, 2 at 2.16 and 2 at 2.18 Å) [ZnO₆ octahedron, angles 81 to 99°]. H1 and H4 have 1 O at 1.01 to 1.02 Å, and face 1 O at 1.54 to 1.64 Å (O–H···O 174 to 176°). H2 has 1 O at 0.98 Å, and faces 1 O at 2.17 Å (O–H···O 161°). H3 and H5 have 1 O at 0.99 Å, and face 1 O at 1.83 to 1.86 Å (O–H···O 171 to 177°). B1, B3 and B4 have 4 O at 1.43 to 1.57 Å. B2, B5 and B6 have 3 O at 1.36 to 1.40 Å. O1 and O2 have 2 B at 1.40 to 1.47 Å (118 to 119° apart) and 1 Zn at 2.09 to 2.16 Å. O3, O5, O8, O10 and O12 have 2 B at 1.36 to 1.48 Å (119 to 123° apart). O4 and O7 have 1 H at 1.01 to 1.02 Å and 2 B at 1.50 to 1.57 Å (B–O–B 124 to 131°). O6 has 1 H at 0.98 Å, 1 B at 1.47 Å and 1 Zn at 2.18 Å (B–O–Zn 128°). O9 and O11 have 1 H at 0.99 Å and 1 B at 1.37 to 1.38 Å.", "The strongest bonds, judged by their lengths, form layers, and the shortest contact between those is H–O at 1.64 Å. Between atoms other than H it is O–O at 2.65 Å.", "DFT ends in this structure both from the starting structure and from a learned potential's guess.", "Formation energy: −1.938 eV per atom, from hcp Zn (space group P6_3/mmc), H₂ molecules, α-rhombohedral B (space group R-3m) and O₂ molecules.", "Magnetism: no moments survive from a start with parallel spins.", "Band gap (PBE): 5.83 eV, direct, at Γ. The valence bands are as high at the zone-boundary point k = (0.5, 0, 0), to within 0.01 eV. Here k is in the reciprocal axes of the conventional cell."]}, "run_times": {"this_calculation": ["The learned potential PET-MAD, first guess at the structure, which DFT may not use (94 atoms): 59 s on 4 vCPUs (AMD EPYC).", "PBE single point, 2 runs (94 atoms, 12 k-points, spin-polarised): 14 to 20 s each on 16 vCPUs (AMD EPYC).", "PBE relaxation, 4 runs (94 atoms): from 12 s (8 k-points, 4 steps) to 44 s (54 k-points, 2 steps) on 16 vCPUs, summing to 1.9 min.", "PBE single point with band energies, 2 runs (94 atoms, 12 k-points): 40 s (bands at 25 k-points) and 72 s (bands at 50 k-points) on 16 vCPUs (AMD EPYC).", "Together these used 72 vCPU-minutes."]}}